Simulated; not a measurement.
{"formula": "Y3FePt12", "space_group": "P4/mmm", "property": "magnetic ground state among collinear orders", "method": {"name": "r²SCAN", "program": "dft", "known_error": "On metals of V to Ni other than oxides and halides in our tests, it told rightly whether a magnet has a net moment or is an antiferromagnet in 82 of 96, made strong magnets' net moments 14% too large on average, and gave moments to 13 of 22 that have no magnetic order. Its competing phases and elements may have used any of our builds. Put on one zero, their energies agreed within 0.13 meV per atom in nine of ten, but about one magnetic run in fifty ended in another state."}, "notes": ["The moments are spins alone, and a site's is that within a sphere whose radius is about 0.4 of its atom's shortest bond.", "A label such as Pt2 counts that element's sites, in the structure's order.", "The values with spin–orbit coupling rest on a further run, with no atom moved and the spins started along c. All the others leave it out.", "r²SCAN puts the magnetic metals Cr, Fe and Co too low in energy beside many of their compounds, so one that has been made can seem unstable, most of all where that element is among its competing phases.", "Plain r²SCAN's moments in the antiferromagnetic metals that we tested were about right where the measured ones are large, but 1 to 2 μB too high where those are about 2 μB or less. Plain r²SCAN also gives moments, small or large, to many metals that have no magnetic order."], "caution": "Some of these results are doubtful; see the notes after them.", "structure": {"cell": {"a": 4.055, "c": 16.128}, "sites": [["Y", "1a", 0, 0, 0], ["Y", "2g", 0, 0, 0.2562], ["Fe", "1b", 0, 0, 0.5], ["Pt", "1c", 0.5, 0.5, 0], ["Pt", "1d", 0.5, 0.5, 0.5], ["Pt", "2h", 0.5, 0.5, 0.2578], ["Pt", "4i", 0, 0.5, 0.1286], ["Pt", "4i", 0, 0.5, 0.3875]], "relaxed_in": "r²SCAN", "starting_structure": "a calculated one from the Alexandria database"}, "values": {"magnetic_order": "antiferromagnetic", "kind_of_order_is_decided_in_this_method": false, "net_moment_μB_per_formula_unit": 0.0, "site_moments_μB": {"Fe": [3.64, -3.64], "Pt2": [0.32, -0.32], "Pt3": [0.07, -0.07], "Pt5": [0.28, -0.28]}, "with_spin_orbit": {"sizes_of_spin_moments_μB": {"Fe": 3.62, "Pt": {"from": 0.0, "to": 0.3}}}, "without_it_on_the_same_k_points": {"sizes_of_spin_moments_μB": {"Fe": 3.64, "Pt": {"from": 0.0, "to": 0.33}}}, "list_of_orders": [{"order": "the ground state's order (spins opposed in none of the Fe–Fe pairs at 4.05 Å and all at 16.15 Å)", "energy_meV_per_magnetic_atom": -2.0}, {"order": "parallel spins", "energy_meV_per_magnetic_atom": 0}, {"order": "spins opposed in all of the Fe–Fe pairs at 4.05 Å and none at 16.15 Å", "energy_meV_per_magnetic_atom": 34}, {"order": "spins opposed in all of the Fe–Fe pairs at 4.05 Å and all at 16.15 Å", "energy_meV_per_magnetic_atom": 38}]}, "ground_state": {"method": "r²SCAN", "program": "dft", "energy_above_hull_meV_per_atom": 13}, "notes_on_the_results": {"notes": ["By their coarse meshes of k-points, the list's energies can be several meV off.", "The magnetic order is undecided, since the lowest states are too close to rank with confidence. One of them has a net moment of 5.1 μB per formula unit, and the values are for another. Spins are parallel out to 14.62 Å, and opposed in all of the Fe–Fe pairs at 16.13 Å and in none at 16.22 Å. The spins form alternating (001) layers, 16.1 Å apart.", "This is the lowest state found from nine collinear starts. The list's distances and energies, per Fe, are from rougher runs with fewer k-points, on the structure relaxed from parallel spins. With the two compared states relaxed and with the full k-points, this state lies 1.0 meV per Fe below parallel spins. The list leaves out further states, from +39 up."]}}